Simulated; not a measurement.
{"formula": "BaSr3Au3", "space_group": "Cmcm", "property": "Bader charges", "method": {"name": "r²SCAN, with Bader's analysis of the density", "program": "our DFT code", "known_error": "In our tests on over 100 crystals, our DFT code's and VASP's mean charges of an element differed by 0.01 e in the median, and by about 0.3 e at most, in perchlorates, where our DFT code's match a calculation with all the electrons."}, "notes": ["Sites are numbered by element in the order of the structure's list, and are given only where an element's atoms differ by 0.05 e or more.", "A Bader charge is not an oxidation state: in a salt it's usually smaller, and in an alloy it also counts how the atoms share the space.", "Our own script averages the atoms' charges, and gives any maximum of the density on a bond between two like atoms of a non-metal or metalloid to those atoms.", "Electrons between the atoms, as in an electride, count as an atom's unless the density has a maximum there.", "The values leave out spin–orbit coupling."], "structure": {"cell": {"a": 12.882, "b": 12.805, "c": 6.353}, "sites": [["Ba", "4c", 0, 0.1289, 0.25], ["Sr", "4c", 0, 0.618, 0.25], ["Sr", "8g", 0.2437, 0.3705, 0.25], ["Au", "4c", 0, 0.376, 0.25], ["Au", "8g", 0.2488, 0.6197, 0.25]], "relaxed_in": "r²SCAN", "starting_structure": "a calculated one from the Alexandria database"}, "values": {"mean_charges_e": {"Ba": 0.99, "Sr": 1.23, "Au": -1.56}, "charges_of_unlike_sites_e": {"Sr1": 1.18, "Sr2": 1.26}, "mean_basin_volumes_Å3": {"Ba": 41.3, "Sr": 26.8, "Au": 46.7}}, "ground_state": {"method": "r²SCAN", "program": "our DFT code", "energy_above_hull_meV_per_atom": 74, "magnetic_order": "none"}, "run_times": {"this_property": ["Our DFT code, r²SCAN single point with Bader charges (14 atoms, 160 k-points): 35 s on 16 vCPUs (Intel Xeon)."]}}